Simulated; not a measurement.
{"formula": "BaMn2AsP", "space_group": "I4mm", "property": "relaxed structure and formation energy", "method": {"name": "r²SCAN", "program": "dft", "known_error": "On compounds other than oxides and halides in our tests, it missed measured formation enthalpies by 0.06 eV per atom and volumes by 1.6% on average. Its competing phases and elements may have used any of our builds. Put on one zero, their energies agreed within 0.13 meV per atom in nine of ten, but about one magnetic run in fifty ended in another state."}, "notes": ["A learned potential took the relaxation's first steps, and DFT finished it. No distortion of lower symmetry was looked for, except any that an order of spins or orbitals brings, so the crystal may be unstable against one.", "The hull is built from a list of measured and predicted phases of these elements, in the same method. Most of those were relaxed by a learned potential and then loosely by DFT, which in a few left the potential's cell as it was.", "In our tests the cohesive energies of 22 transition metals missed by 0.4 eV per atom on average, and a compound carries its elements' errors in proportion.", "Our list of phases has no other structure of this formula, so none was compared.", "r²SCAN can choose the wrong magnetic order, or give one to a crystal that really has none."], "caution": "Some of these results are doubtful; see the notes after them.", "structure": {"cell": {"a": 4.098, "c": 13.288}, "sites": [["Ba", "2a", 0, 0, 0], ["Mn", "4b", 0, 0.5, 0.2435], ["As", "2a", 0, 0, 0.3562], ["P", "2a", 0, 0, 0.6424]], "relaxed_in": "r²SCAN", "before_relaxation": {"source": "a calculated one from the Open Quantum Materials Database", "space_group": "I4mm", "cell": {"a": 3.845, "c": 13.047}, "sites": [["Ba", "2a", 0, 0, 0], ["Mn", "4b", 0, 0.5, 0.2392], ["As", "2a", 0, 0, 0.3484], ["P", "2a", 0, 0, 0.6458]]}}, "values": {"formation_energy_eV_per_atom": -1.018, "energy_above_hull_meV_per_atom": 3, "cohesive_energy_eV_per_atom": 3.97, "band_gap_eV": 0.53, "gap_is_direct": false, "least_direct_gap_eV": 0.65, "density_g_per_cm3": 5.25, "volume_Å3_per_atom": 22.32, "magnetic_order": "antiferromagnetic", "kind_of_order_is_decided_in_this_method": true, "net_moment_μB_per_formula_unit": 0.0, "dimensions_of_bonding": 3, "is_polar": true, "nearest_neighbours_Å": {"Mn–P": 2.45, "Mn–As": 2.54, "Ba–P": 3.46}, "neighbours": {"Ba": "4 P at 3.46 Å and 4 As at 3.47 Å [BaP₄As₄ cube]", "Mn": "2 P at 2.45 Å, 2 As at 2.54 Å and 4 Mn at 2.90 Å [MnP₂As₂ tetrahedron]", "As": "4 Mn at 2.54 Å and 4 Ba at 3.47 Å", "P": "4 Mn at 2.45 Å and 4 Ba at 3.46 Å"}, "shortest_distances_of_other_pairs_Å": {"Ba–Mn": 3.83}, "lowest_mixture_of_other_formulas": [{"formula": "BaMn2As2", "space_group": "I4/mmm", "share_of_atoms": 0.5, "formation_energy_eV_per_atom": -0.992, "structure_is_from": "the Materials Project"}, {"formula": "BaMn2P2", "space_group": "I4/mmm", "share_of_atoms": 0.5, "formation_energy_eV_per_atom": -1.051, "structure_is_from": "the Materials Project"}], "energy_above_that_mixture_meV_per_atom": 3}, "notes_on_the_results": {"notes": ["Through its 4 As and 4 P, Ba shares faces with 4 Ba, edges with 4 Ba and 8 Mn, and corners with 16 Mn. Through its 2 As and 2 P, Mn shares edges with 4 Ba and 4 Mn, and corners with 8 Ba and 4 Mn (Mn–P/As–Mn 108 to 114°).", "The formation energy is relative to bcc Ba, antiferromagnetic δ-Mn (lower in r²SCAN than its usual form), black As (not its usual form) and black P (measured enthalpies usually start from red P or else from white P, which lies higher).", "The band gap is indirect, from a point near k = (0.04, 0.04, 0) to a point near k = (0, 0, 0.63). The least direct gap lies at a point near k = (0, 0, 0.66). Here k is in the reciprocal axes of the conventional cell.", "Without a U, the gap in r²SCAN of a compound with moments on an open d shell can be several times too narrow."]}, "run_times": {"relaxation_and_ground_state": ["The learned potential PET-OMat, first guess at the structure, which DFT may not use (5 atoms): 9 s on 4 vCPUs (AMD EPYC).", "r²SCAN single point, 23 runs: from 8 s (5 atoms, 100 k-points, spin-polarised) to 25 s (5 atoms, 800 k-points, spin-polarised) on 4 vCPUs (AMD EPYC), summing to 5.5 min.", "r²SCAN single point, 6 runs (spin-polarised, light settings): from 8 s (10 atoms, 144 k-points) to 24 s (20 atoms, 128 k-points) on 16 vCPUs (AMD EPYC), summing to 98 s.", "r²SCAN relaxation, 3 runs (5 atoms, spin-polarised): from 13 s (147 k-points, 2 steps) to 30 s (243 k-points, 7 steps) on 4 vCPUs (AMD EPYC), summing to 64 s.", "r²SCAN relaxation, 6 runs (spin-polarised): from 10 s (10 atoms, 96 k-points, 2 steps) to 29 s (20 atoms, 72 k-points, 8 steps) on 16 vCPUs (AMD EPYC), summing to 1.8 min.", "r²SCAN single point with band energies (5 atoms, 400 k-points, bands at 185 k-points, spin-polarised): 15 s on 16 vCPUs (AMD EPYC).", "r²SCAN single point with band energies, 2 runs (5 atoms, 400 k-points, spin-polarised): 17 s (bands at 12 k-points) and 21 s (bands at 17 k-points) on 4 vCPUs (AMD EPYC).", "Together these used 87 vCPU-minutes."]}}